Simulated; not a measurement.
{"formula": "Ti5ZnSb3", "space_group": "P6_3/mcm", "property": "optical response and colour of a metal", "method": {"name": "r²SCAN", "program": "dft", "known_error": "In our tests on 21 metals, its reflectance near 633 nm missed the measured one by 4 percentage points in the median, but by 19 to 28 in copper, TiN and AuAl₂, and in an earlier test by 38 in VN."}, "notes": ["The spectrum is that of independent particles, without local fields or spin–orbit coupling. The free electrons' damping isn't calculated, but taken as 0.1 eV. The transitions between bands are smeared by 0.1 eV, and their lifetimes, which would smooth peaks and dips, are left out.", "A reflectance is a flat surface's at normal incidence, and the colour is that of its mirror reflection in daylight. They and ε are means over polarisations. The film is free-standing and has that mean ε, and the sunlight is AM1.5G. The sphere is far smaller than the wavelength, and a value for a range is a mean over photon energy.", "The lowest plasmon is taken as the first energy at which ε₁ rises through zero with an ε₂ under 2, or under 5 if that zero is sharp. The strongest peak of energy loss can lie far higher. Over 8 eV ε₁ often grazes zero, so the plasmon can be many eV wide, and another zero could have counted. Its energy hasn't been tested against measurement."], "structure": {"cell": {"a": 8.168, "c": 5.508}, "sites": [["Ti", "4d", "1/3", "2/3", 0], ["Ti", "6g", 0.2705, 0, 0.25], ["Zn", "2b", 0, 0, 0], ["Sb", "6g", 0.6162, 0, 0.25]], "relaxed_in": "r²SCAN", "starting_structure": "a guess, made by putting other elements into another crystal's structure, and relaxing or resizing it with learned potentials"}, "values": {"unscreened_plasma_energy_of_free_electrons_eV": 2.32, "least_unscreened_plasma_energy_over_polarisations_eV": 2.26, "polarisation_of_plasmon_and_onset": "none, as they are those of the mean ε", "lowest_plasmon_eV": 17.65, "interband_onset_eV": null, "reflectance_percent": {"450 nm": 39, "550 nm": 47, "633 nm": 50, "650 nm": 51}, "permittivity_at_633_nm": {"ε1": 0.03, "ε2": 16}, "interband_ε2": {"0.5 eV": 67, "0.75 eV": 49, "1 eV": 41, "1.25 eV": 26, "1.5 eV": 24, "2 eV": 15, "3 eV": 11, "5 eV": 12}, "colour_CIELAB": {"L*": 74, "a*": -1, "b*": 8, "C*": 8}, "sunlight_absorbed_by_an_opaque_piece_percent": 46, "daylight_through_a_10_nm_film_percent": 31, "width_of_hyperbolic_range_eV": 0.0, "absorption_of_a_small_sphere_in_water_um2_per_um3": {"400 to 700 nm": 17, "700 to 1350 nm": 5.3}, "mean_interband_ε2_from_800_to_2500_nm": 39}, "ground_state": {"method": "r²SCAN", "program": "dft", "energy_above_hull_meV_per_atom": 0, "magnetic_order": "none"}, "notes_on_the_results": {"notes": ["The free electrons' plasma energy is 2.32 eV (2.3 across c and 2.4 along c). The mean ε₁ first rises through zero at 0.41 eV, but with an ε₂ of 81 that is too damped to count as a plasmon. The lowest zero that is sharp, or has little loss, is the plasmon at 17.65 eV.", "Up to 8 eV, the mean ε₂ of the transitions between bands has a local peak of 13 at 4.8 eV. It is already over 1 at 0.3 eV, the lowest energy that is looked at, so no onset is given. A clear window, in which it stays under 1 just above the plasmon, is looked for only where the plasmon lies under 5 eV.", "At 633 nm, by axis, ε is −1.9 + 16i across c and 3.9 + 15i along c. Depending on the polarisation, it reflects 52% across c and 45% along c, a contrast of 7 points.", "The absorption of a small sphere of it in water has no strong, clear peak between 0.5 and 5 eV, but rises to 38 μm² per μm³ by 5 eV. The sphere's plasmon needs ε₁ near −3.5 and a small ε₂.", "From 1.22 eV to 1.68 eV, ε₁ is negative for one polarisation and positive for another, and that is the widest of several such stretches. But to count as hyperbolic it has to be larger in size than ε₂ in both, and no such range is 0.05 eV wide. Within that stretch it comes nearest at 1.44 eV, where ε is 6.2 + 24i across c and −6.0 + 23i along c."]}, "run_times": {"this_property": ["r²SCAN single point with independent-particle optics (18 atoms, 216 k-points, 262 bands, k·p interpolation between the k-points): 4.0 min on 4 vCPUs (Intel Xeon)."]}}